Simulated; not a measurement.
{"formula": "Sr5CaO6", "space_group": "C2/m", "property": "dielectric response", "method": {"name": "r²SCAN perturbation theory, at 0 K", "program": "dft", "known_error": "In our tests against measurements, in r²SCAN, electronic permittivities of main-group and closed-shell compounds were typically 4% too high (65 crystals), and static ones under 20 were 4% off (85, mostly measured at room temperature)."}, "notes": ["The indices and the reflectance, at normal incidence, hold well below the gap and above the vibrations, and the polarisability is by Clausius and Mossotti's relation. A single permittivity is a mean over directions, and the single index and the reflectance follow from the mean electronic permittivity. The principal indices are listed lowest first, and the birefringence is their spread.", "Tensors have x along a and y in the plane of a and b, and a Born tensor is that of the atom at its site's listed position, with a row for each direction of the field. An element's sites are numbered in the structure's order.", "The listed frequencies are harmonic, at Γ and transverse, with each degenerate set given once. Stability away from Γ wasn't calculated.", "The remaining notes are on the crystal's structure and ground state.", "The gap in r²SCAN is typically 20 to 30% too narrow, by our tests."], "values": {"static_permittivity": 17.8, "electronic_permittivity": 3.52, "ionic_permittivity": 14.3, "refractive_index": 1.88, "principal_refractive_indices": [1.877, 1.877, 1.877], "birefringence": 0.001, "reflectance_below_the_gap": 0.093, "electronic_polarisability_Å3_per_formula_unit": 21.7, "static_permittivity_tensor": [[17.7, 0, 0.2], [0, 17.7, 0], [0.2, 0, 18.0]], "electronic_permittivity_tensor": [[3.52, 0, 0], [0, 3.52, 0], [0, 0, 3.52]], "born_charges_e": [{"site": "Sr1", "mean": 2.42, "tensor": [[2.43, 0, 0.07], [0, 2.4, 0], [0.07, 0, 2.43]]}, {"site": "Sr2", "mean": 2.42, "tensor": [[2.4, 0, -0.04], [0, 2.41, 0], [-0.03, 0, 2.43]]}, {"site": "Sr3", "mean": 2.43, "tensor": [[2.44, 0, 0], [0, 2.45, 0], [0, 0, 2.39]]}, {"site": "Ca", "mean": 2.31, "tensor": [[2.3, 0, 0], [0, 2.29, 0], [0, 0, 2.34]]}, {"site": "O1", "mean": -2.39, "tensor": [[-2.36, 0, -0.04], [0, -2.42, 0], [-0.04, 0, -2.39]]}, {"site": "O2", "mean": -2.41, "tensor": [[-2.42, -0.03, 0.02], [-0.02, -2.39, -0.04], [0.02, -0.03, -2.41]]}], "infrared_active_frequencies_cm-1": [113, 113, 127, 143, 168, 181, 199, 207, 213, 217, 224, 253, 296, 298, 308, 311, 373, 375], "permittivity_that_each_adds": [0.0, 0.0, 0.06, 0.11, 0.25, 0.91, 3.59, 3.79, 3.6, 0.39, 0.54, 0.08, 0.06, 0.25, 0.32, 0.28, 0.01, 0.04], "other_optical_frequencies_cm-1": [121, 133, 156, 174, 186, 194, 231, 246, 293, 297, 298, 310, 358, 374, 443], "highest_polar_longitudinal_frequency_cm-1": 488}, "structure": {"cell": {"a": 6.251, "b": 10.829, "c": 6.247, "beta": 109.48}, "sites": [["Sr", "2a", 0, 0, 0], ["Sr", "4g", 0, 0.3349, 0], ["Sr", "4h", 0, 0.1669, 0.5], ["Ca", "2d", 0, 0.5, 0.5], ["O", "4i", 0.2581, 0, 0.744], ["O", "8j", 0.2436, 0.3383, 0.7456]], "relaxed_in": "r²SCAN", "starting_structure": "a calculated one from the Alexandria database"}, "ground_state": {"method": "r²SCAN", "program": "dft", "energy_above_hull_meV_per_atom": 17, "magnetic_order": "none"}, "notes_on_the_results": {"notes": ["Of the 14.3 that the ions add to the mean permittivity, 3.79 comes from the vibration at 207 cm⁻¹ (kinetic energy 76% O and 14% Sr), 3.60 from that at 213 cm⁻¹ (74% O and 26% Sr) and 3.59 from that at 199 cm⁻¹ (73% O, 17% Ca and 10% Sr). The lowest vibration that adds 0.1 or more is at 143 cm⁻¹ (71% Sr and 28% Ca), and adds 0.11. The polar vibrations' mean frequency, weighted by what each adds and taken over inverse squares, is 207 cm⁻¹.", "The lowest optical vibration's kinetic energy is 94% Sr, and the highest one's 100% O.", "The structure's symmetry forbids piezoelectricity."]}, "run_times": {"this_property": ["r²SCAN DFPT Γ-point phonons, permittivity and Born charges with their ground state (12 atoms, 60 k-points, 60-point k-mesh for the density and further k-points of its own for the field's response): 27 s on 16 vCPUs (AMD EPYC)."]}}